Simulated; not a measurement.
{"formula": "V3WS6", "space_group": "P6_322", "property": "refractive index and optical absorption", "method": {"name": "r²SCAN by independent particles, moved to HSE06's gap, without excitons, local fields, phonons or spin–orbit coupling", "program": "dft", "known_error": "Our tests don't cover a spectrum that fails its checks."}, "notes": ["HSE06 can open a false gap in a magnetic chalcogenide, pnictide or intermetallic compound of V, Cr, Fe, Co or Ni that is really a metal, or make a real gap far too wide: in one of our tests three times the measured one.", "The remaining notes are on the crystal's structure and ground state.", "The ground state's band edges weren't searched for again with spin–orbit coupling, so its gap with that may be too wide. The ground state's two gaps alone don't show whether spin–orbit coupling has inverted the bands.", "r²SCAN can choose the wrong magnetic order, or give one to a crystal that really has none."], "caution": "Some of these results are doubtful; see the notes after them.", "values": {"refractive_index_at_589_nm": null, "onset_of_direct_absorption_at_1_per_μm_eV": null}, "structure": {"cell": {"a": 5.583, "c": 11.985}, "sites": [["W", "2c", "1/3", "2/3", 0.25], ["V", "2a", 0, 0, 0], ["V", "4f", "1/3", "2/3", 0.5026], ["S", "12i", 0.0026, 0.3353, 0.1224]], "relaxed_in": "r²SCAN", "starting_structure": "a guess, made by putting other elements into a known structure and scaling its cell"}, "ground_state": {"method": "r²SCAN", "program": "dft", "energy_above_hull_meV_per_atom": 234, "magnetic_order": "antiferromagnetic"}, "notes_on_the_results": {"notes": ["The unshifted direct gap is under 0.15 eV. The dipoles grow as one over that gap, and a shift doesn't shrink them, so the absorption near the edge can be far too high. So none of the figures in these notes is given as a value.", "Optical spectrum by independent particles, in the DFT code with r²SCAN, without excitons, local fields, phonons or spin–orbit coupling. Every transition is moved up by 0.56 eV, which makes the least direct gap 0.65 eV, as in HSE06. The band gap in HSE06 is 0.62 eV, and without phonons nothing is absorbed between the two.", "The transition across r²SCAN's least direct gap is forbidden or nearly so: its Kane energy 2|p|²/m is under 0.01 eV. The first one at that point whose mean Kane energy is 1 eV or more lies 1.64 eV higher.", "Averaged over polarisations, absorption reaches 1 per μm (10⁴ cm⁻¹) at 0.74 eV, which is 0.12 eV above the band gap of 0.62 eV, and 10 per μm at 0.92 eV. At 589 nm (2.10 eV) it is 54 per μm.", "The polarisations' onsets lie close together: their spread, from where one reaches 1 per μm to where all do, is 0.05 eV.", "Up to 8 eV, the mean ε₂, smoothed by 0.1 eV, has peaks of 19 at 1.1 eV, 20 at 1.6 eV and 22 at 2.2 eV.", "With the ions held, the mean permittivity is 24.26 in the static limit, for a long-wave index of 4.93 and a birefringence of 0.231. At 589 nm the mean refractive index is 4.40 (4.33 across c and 4.57 along c), with a birefringence of 0.943. That photon's energy lies above the direct gap, so the index there is the real part of a complex one, and can change fast with the wavelength. The mean index doesn't rise from 656 nm to 486, where it is 4.58 and 3.52, so it has no Abbe number.", "Sunlight (AM1.5G) offers 61.6 mA/cm² above the band gap of 0.62 eV, of which a film 500 nm thick on a mirror, with no reflection at its front, absorbs 59.1. With only the radiative loss of a perfect absorber with that gap, the film's efficiency would be 18.8%.", "The shift exceeds the gap that it corrects, so the strength of the absorption near the edge is uncertain. In a magnet one shift for all transitions is crude, and those within an ion's own shell, which colour many such crystals, are missing. Its magnetic order, with its orbitals, has less symmetry than the given structure, and so adds to any difference between polarisations. Domains, or warmth, would average that part out. If p, d or f levels of W form a band edge, spin–orbit coupling mixes them, which can brighten a weak or forbidden transition, though not one that parity forbids.", "The order of its spins splits polarisations that the given structure makes alike, so the spread of the onsets is unsure, and the birefringence may owe something to that order.", "The remaining notes are on the crystal's structure and ground state.", "In its magnetic order, a distortion strains the crystal by up to 0.2% and shifts atoms by up to 0.01 Å, which is averaged out in the structure that is given.", "Calculated moments can open a gap as narrow as this crystal's in one that is really a metal, as r²SCAN's do in TaSe₂, though a real gap may also be wider."]}, "run_times": {"this_property": ["HSE06 single point with band energies, 2 runs (40 atoms, 18 k-points, spin-polarised): 3.5 min (bands at 5 k-points) and 4.1 min (bands at 8 k-points) on 32 vCPUs (Intel Xeon).", "PBEsol+U single point, 8 runs (40 atoms, 4 k-points, spin-polarised): 13 s to 2.6 min each on 4 vCPUs, summing to 6.7 min.", "PBEsol+U search for the lowest filling of the orbitals (40 atoms, 4 k-points, spin-polarised, light settings): 9.1 min on 4 vCPUs (AMD EPYC).", "HSE06 single point (40 atoms, 18 k-points, spin-polarised): 72 s on 32 vCPUs (AMD EPYC).", "r²SCAN single point with independent-particle optics (40 atoms, 250 k-points, 390 bands, k·p interpolation between the k-points, spin-polarised): 10 min on 16 vCPUs (AMD EPYC).", "r²SCAN single point with independent-particle optics (40 atoms, 250 k-points, 1 k-point for the optics, 127 empty bands, spin-polarised): 15 min on 16 vCPUs (AMD EPYC).", "Together these used 12 vCPU-hours."]}}